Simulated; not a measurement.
{"formula": "V5Se4", "space_group": "C2/m", "property": "lattice thermal conductivity", "of": {"temperature_K": 600}, "method": {"name": "the phonons' Boltzmann equation with three-phonon, four-phonon and isotope scattering but none by electrons or spins, and wave-like tunnelling between branches, on forces from r²SCAN", "program": "The DFT code, phono3py 4.13 and FourPhonon 1.3, with our own scripts for the force constants", "known_error": "In our test of r²SCAN near 300 K on 44 crystals that are bonded in three dimensions, it lay typically 13% above single crystals' measured values and 50% above polycrystals', and one in ten was off by a factor of 2. None of those was a metal or a magnet, or held hydrogen."}, "notes": ["The conductivity is a mean over directions, for the perfect lattice as it is at 0 K, whether or not that survives to this temperature.", "The force constants were fitted to the forces in 78 randomly displaced supercells, without the long-range forces of Born charges, which need a gap.", "The forces are those of the antiferromagnetic state that was calculated, at 0 K. Heat that the spins carry is left out, and so is their scattering of phonons. That scattering would lower the lattice's part, above all where the spins are disordered.", "In r²SCAN the crystal has no gap, or one of under 0.1 eV. Heat that electrons carry, which is most of a good metal's, is left out, and so is their scattering of phonons. In our test, InAs, InSb and black phosphorus, whose calculated gaps are under 0.1 eV, came within 13% of their measured conductivities. Cu, TiC and θ-TaN came within 15% of the lattice's part in published calculations that have that scattering, but W was 4 times as high. Al was about 2 to 3.5 times as high as published even without it. TiN, HfN, TaC and NbC, which were checked for their high values, were 4 to 9 times as high as published lattice parts.", "The strongest bonds set the cubic forces' share, which says little of a loosely held atom.", "The carriers' medians are weighted by the heat that each mode carries, and that of the free path needn't be the product of the other two. These medians follow whichever modes still carry the heat, so more scattering can raise them.", "The carriers' speed along a direction is only its part that way, and the figures that name no direction are of the mean.", "Branches are counted from the lowest at each wavevector.", "The phonons' mesh has 1,050 wavevectors, and a listed mode's share of the heat is that of all its equivalent wavevectors together. The modes nearest Γ also stand for the longer waves that the mesh misses, so their shares, and those of the lowest frequencies, depend on the mesh.", "Tunnelling between branches is in the conductivity, and is left out of the shares of the heat and of the medians. Tunnelling isn't calculated again for any figure in grains, with one isotope or without four-phonon scattering.", "The grains' walls are taken to scatter every phonon.", "The heat capacity and the diffusivity too are the vibrations' alone.", "The supercells' electrons are smeared by 0.2 eV, which weakens any anomaly that comes from the Fermi surface.", "Wavevectors q are in the reciprocal axes of the conventional cell.", "The remaining notes are on the crystal's structure and ground state.", "r²SCAN can give a metal moments that are too large, or that the real one lacks, and can choose the wrong order.", "r²SCAN's large moments on V made several metals' volumes over 5% too large in our tests."], "caution": "The crystal's structure or ground state is in some doubt; see the notes after the results.", "values": {"conductivity_W_per_m_K": 3.7, "conductivity_by_axis_W_per_m_K": {"a": 2.5, "b": 5.4, "c": 2.8}, "principal_conductivities_W_per_m_K": [2.5, 3.2, 5.4], "isotopically_pure_conductivity_W_per_m_K": 3.7, "conductivity_in_100_nm_grains_W_per_m_K": 2.8, "lattice_thermal_diffusivity_mm2_per_s": 1.7, "isochoric_heat_capacity_MJ_per_m3_K": 2.21, "heat_carriers": {"median_free_path_nm": 18, "median_speed_km_per_s": 2.6, "median_lifetime_ps": 7.0, "percent_of_heat_capacity_that_carries_half_the_heat": 1.8}, "heat_carriers_along_the_best_direction": {"median_speed_km_per_s": 2.2, "median_lifetime_ps": 5.4, "percent_of_heat_capacity_that_carries_half_the_heat": 1.8}, "heat_carriers_along_the_worst_direction": {"median_speed_km_per_s": 1.6, "median_lifetime_ps": 8.1, "percent_of_heat_capacity_that_carries_half_the_heat": 0.75}, "frequency_below_which_heat_is_carried_cm-1": {"50%": 63, "90%": 138}, "percent_of_heat_by_frequency_cm-1": {"0 to 20": 9, "20 to 40": 18, "40 to 60": 21, "60 to 80": 18, "80 to 100": 12, "100 to 120": 7, "120 to 140": 5, "140 to 160": 3, "160 to 180": 2, "over 180": 4}, "percent_of_heat_by_branch": {"1": 31, "2": 25, "3": 26, "4": 4, "5": 2, "6": 2, "7 to 27": 10}, "modes_that_carry_the_most_heat": [{"branch": 1, "at": "q = (1/5, 0, −1/7)", "equivalent_wavevectors": 2, "frequency_cm-1": 14, "speed_km_per_s": 3.4, "lifetime_ps": 140, "percent_of_heat": 3.7}, {"branch": 3, "at": "q = (1/5, 1/15, −1/7)", "equivalent_wavevectors": 4, "frequency_cm-1": 37, "speed_km_per_s": 4.5, "lifetime_ps": 19, "percent_of_heat": 1.5}, {"branch": 3, "at": "q = (1/5, 1/15, 0)", "equivalent_wavevectors": 4, "frequency_cm-1": 41, "speed_km_per_s": 4.4, "lifetime_ps": 18, "percent_of_heat": 1.5}, {"branch": 3, "at": "q = (0, 1/15, 0)", "equivalent_wavevectors": 2, "frequency_cm-1": 28, "speed_km_per_s": 4.8, "lifetime_ps": 25, "percent_of_heat": 1.4}, {"branch": 3, "at": "q = (1/5, 0, 0)", "equivalent_wavevectors": 2, "frequency_cm-1": 30, "speed_km_per_s": 4.5, "lifetime_ps": 22, "percent_of_heat": 1.2}, {"branch": 1, "at": "q = (0, 0, 1/7)", "equivalent_wavevectors": 2, "frequency_cm-1": 14, "speed_km_per_s": 2.1, "lifetime_ps": 91, "percent_of_heat": 1.1}, {"branch": 3, "at": "q = (0, 1/15, 1/7)", "equivalent_wavevectors": 4, "frequency_cm-1": 42, "speed_km_per_s": 4.4, "lifetime_ps": 13, "percent_of_heat": 1.0}, {"branch": 2, "at": "q = (1/5, 0, −1/7)", "equivalent_wavevectors": 2, "frequency_cm-1": 15, "speed_km_per_s": 2.5, "lifetime_ps": 68, "percent_of_heat": 1.0}], "heat_capacity_weighted_anharmonic_linewidth_percent_of_frequency": 1.5, "cubic_forces_at_classical_thermal_displacements_percent_of_harmonic": 24, "four_phonon_percent_of_heat_carrying_phonons_scattering": 7, "tunnelling_percent_of_conductivity": 4}, "structure": {"cell": {"a": 12.833, "b": 3.817, "c": 9.039, "beta": 131.65}, "sites": [["V", "2a", 0, 0, 0], ["V", "4i", 0.3078, 0, 0.6913], ["V", "4i", 0.4053, 0, 0.0726], ["Se", "4i", 0.0652, 0, 0.3389], ["Se", "4i", 0.2629, 0, 0.1904]], "relaxed_in": "r²SCAN", "starting_structure": "a calculated one from the Materials Project"}, "ground_state": {"method": "r²SCAN", "program": "dft", "energy_above_hull_meV_per_atom": 63, "magnetic_order": "antiferromagnetic"}, "notes_on_the_results": {"notes": ["The direction of the lowest principal value lies 8° from a.", "The conductivity would be 9% higher without four-phonon scattering, and unchanged in the relaxation-time approximation.", "Our own correction for the longest sound waves, which phono3py's mesh samples poorly, gives 9% of the conductivity.", "A separate calculation of its harmonic spectrum, by frozen waves, found no imaginary mode at its own wavevectors.", "The remaining notes are on the crystal's structure and ground state.", "The crystal's relaxation began in space group I4/m with 9 atoms in the primitive cell, and didn't keep that symmetry.", "The ground state's bands, in r²SCAN, touch or overlap only slightly, and that functional can close a real gap."]}, "run_times": {"this_property": ["Drawing of randomly displaced supercells: 2 s on 4 vCPUs (AMD EPYC).", "r²SCAN single point, 78 runs (spin-polarised): from 6.2 min (54 atoms, 3×3×3 k-mesh) to 40 min (90 atoms, 18 k-points) on 16 vCPUs, summing to 24 h.", "r²SCAN single point, 4 runs (90 atoms, spin-polarised): from 24 min (28 k-points) to 33 min (32 k-points) on 32 vCPUs (AMD EPYC), summing to 1.9 h.", "phono3py and FourPhonon, phonon Boltzmann transport with three-phonon scattering and randomly sampled four-phonon processes, after a fit of force constants to given forces (9 atoms, 1,050 three-phonon q-points): 4.1 min on 16 vCPUs (AMD EPYC).", "Together these used 445 vCPU-hours."]}}